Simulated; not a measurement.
{"formula": "AgGaAl2", "space_group": "C2/c", "property": "relaxed structure and formation energy", "method": {"name": "r²SCAN", "program": "dft", "known_error": "On alloys and other crystals with few anions or none in our tests, it missed measured formation enthalpies by 0.05 eV per atom and volumes by 1.5% on average. Its competing phases and elements may have used any of our builds. Put on one zero, their energies agreed within 0.13 meV per atom in nine of ten, but about one magnetic run in fifty ended in another state."}, "notes": ["A learned potential took the relaxation's first steps, and DFT finished it. No distortion of lower symmetry was looked for, except any that an order of spins or orbitals brings, so the crystal may be unstable against one.", "The hull is built from a list of measured and predicted phases of these elements, in the same method. Most of those were relaxed by a learned potential and then loosely by DFT, which in a few left the potential's cell as it was.", "In our tests the cohesive energies of 22 transition metals missed by 0.4 eV per atom on average, and a compound carries its elements' errors in proportion.", "The states at the Fermi level are averaged over about 0.1 eV.", "The formation energy is relative to fcc Ag, α-Ga and fcc Al."], "caution": "Some of these results are doubtful; see the notes after them.", "structure": {"cell": {"a": 9.401, "b": 5.868, "c": 5.143, "beta": 110.56}, "sites": [["Ag", "4e", 0, 0.1326, 0.25], ["Ga", "4e", 0, 0.6298, 0.25], ["Al", "8f", 0.2485, 0.1199, 0.7409]], "relaxed_in": "r²SCAN", "before_relaxation": {"source": "a calculated one from the Alexandria database", "space_group": "C2/c", "cell": {"a": 10.002, "b": 5.88, "c": 4.984, "beta": 111.12}, "sites": [["Ag", "4e", 0, 0.1352, 0.25], ["Ga", "4e", 0, 0.6306, 0.25], ["Al", "8f", 0.2486, 0.1214, 0.7444]]}}, "values": {"formation_energy_eV_per_atom": 0.052, "energy_above_hull_meV_per_atom": 73, "cohesive_energy_eV_per_atom": 3.17, "band_gap_eV": 0.0, "states_at_fermi_level_per_eV_per_atom": 0.33, "unenhanced_sommerfeld_coefficient_mJ_per_K2_per_mol_of_atoms": 0.78, "density_g_per_cm3": 5.79, "volume_Å3_per_atom": 16.6, "magnetic_order": "none", "dimensions_of_bonding": 3, "is_polar": false, "nearest_neighbours_Å": {"Ag–Al": 2.76, "Ga–Al": 2.77}, "neighbours": {"Ag": "6 Al (2 at 2.76, 2 at 2.77 and 2 at 2.78 Å), 4 Ga (1 at 2.92, 2 at 2.93 and 1 at 2.95 Å) and 2 Ag at 3.01 Å [cuboctahedron]", "Ga": "6 Al (4 at 2.77 and 2 at 2.85 Å), 4 Ag (1 at 2.92, 2 at 2.93 and 1 at 2.95 Å) and 2 Ga at 2.99 Å [cuboctahedron]", "Al": "3 Ag (1 at 2.76, 1 at 2.77 and 1 at 2.78 Å), 3 Ga (2 at 2.77 and 1 at 2.85 Å) and 6 Al at 2.92 to 3.06 Å [cuboctahedron]"}, "lowest_mixture_of_other_formulas": [{"formula": "AgAl", "space_group": "Pmmn", "share_of_atoms": 0.5, "formation_energy_eV_per_atom": -0.043, "structure_is_from": "Alexandria"}, {"formula": "Al", "share_of_atoms": 0.25}, {"formula": "Ga", "share_of_atoms": 0.25}], "energy_above_that_mixture_meV_per_atom": 73}, "notes_on_the_results": {"notes": ["Another structure of this formula, one from Alexandria in space group R-3m, lies 28 meV per atom below the crystal. That structure has a formation energy of 0.024 eV per atom and 16.5 Å³ per atom, and is listed with 4 atoms in its primitive cell. On its own mesh of k-points, that structure's gap is zero in r²SCAN.", "No lower state came from starting with parallel or opposed spins."]}, "run_times": {"relaxation_and_ground_state": ["The learned potential PET-MAD, first guess at the structure, which DFT may not use (8 atoms): 18 s on 4 vCPUs (AMD EPYC).", "r²SCAN single point, 5 runs (8 atoms): from 11 s (64 k-points, spin-polarised) to 19 s (252 k-points, spin-polarised, light settings) on 4 vCPUs (Intel Xeon), summing to 68 s.", "r²SCAN single point, 5 runs: from 5 s (8 atoms, 720 k-points) to 17 s (16 atoms, 126 k-points, spin-polarised, light settings) on 16 vCPUs, summing to 49 s.", "r²SCAN relaxation, 2 runs (8 atoms): 14 s (336 k-points, 9 steps) and 18 s (720 k-points, 6 steps) on 16 vCPUs (Intel Xeon).", "r²SCAN single point with band energies (8 atoms, 392 k-points, bands at 453 k-points): 7 s on 16 vCPUs (Intel Xeon).", "Together these used 29 vCPU-minutes."]}}